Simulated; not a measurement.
{"material": "Hf₂Si on AlN(10-10)", "family": "contacts to nitride semiconductors", "design": {"semiconductor": "AlN", "face": "(10-10)", "contact": "Hf2Si"}, "name": "Hf₂Si on AlN(10-10)", "semiconductor": "AlN", "semiconductor_face": "(10-10)", "contact": "Hf2Si", "contact_structure": "CuAl₂ type", "contact_space_group": "I4/mcm", "spin": "none, so any magnetic order is left out", "terminating_element": null, "segregated_element": null, "method": "Periodic cells of alternating semiconductor and contact, each with two interfaces and its own orientation of the contact, which takes the strain. The learned potential PET-MAD chose each cell's endings and arrangement. Our DFT code then relaxed all but the semiconductor's middle in r²SCAN (PAW, 480 eV). A barrier joins r²SCAN's Fermi level to the bulk's HSE06 band edges through the electrostatic potential in that middle, with spin–orbit coupling in the valence edge. It and the interface energy are means of the cell's two interfaces. The interface energy is against the bulk semiconductor and the strained contact, whose strain energy is the learned potential's, at the chemical potentials given, which are in the middle of any range that is left free, and against the pure element for any added atoms. That with no reservoir has each cell at the potentials that favour it least, of those that the two crystals allow. A relaxation has settled once its forces are under 0.12 eV/Å and the next step promises under 0.03 eV, or once they are under 0.35 eV/Å and two steps have gained under 0.03 eV.", "check_against_measurements": {"summary": "This method failed its comparison with measurements on such contacts. Against published electron barriers of 13 contacts on GaN and AlN, it was 1.16 eV off (root mean square), though studies of n-type and p-type layers differ by more than that among themselves. Within one study, the difference between two contacts was 1.00 eV off, which is worse than the 0.42 eV of predicting none. AlGaN₂, BN, most compounds and interface energies are unchecked. That comparison came before the search was made to favour stoichiometric faces, and a rerun of most of its cases was still worse than predicting none. The calculated gaps of GaN and AlN are 3.15 and 5.61 eV, against a measured 3.43 (Liu et al., MRS Proceedings) and 6.02 (Physical Review B 82, 075208, 2010). So these values are this method's, and aren't known to be a real contact's.", "properties": {}}, "notes": ["every interface is clean and at 0 K; the search lets the outer 3 to 4 Å of each crystal mix, which for a reactive metal can take up most or all of the contact, as that may be only 11 Å thick", "the search is short and can miss the lowest arrangement, and the barriers have no image lowering or band bending", "the k-mesh is shifted to leave out the zone's centre, so states at a band's very edge aren't sampled; a negative barrier means that the Fermi level lies in the band, and its size is rough", "VASP supplied the band edges' small steps from the k-mesh to the true extrema, and the spin–orbit shift", "in choosing the cells, any more or less N than a stoichiometric face has was priced at whichever end of the semiconductor's range of chemical potentials favours it least"], "electron_barrier_eV": 2.43, "hole_barrier_eV": 3.18, "hse06_band_gap_eV": 5.61, "interface_energy_J_per_m2": 2.1, "interface_energy_with_no_reservoir_J_per_m2": 2.4, "values_are": "means over the cells", "cells_without_a_result": 0, "barrier_standard_error_eV": 0.19, "barrier_standard_error_is": "from the 0.27 eV by which such a contact's cells usually scatter", "chemical_potentials_against_the_elements_eV": {"Al": -1.63, "N": -1.63, "Hf": -0.59, "Si": -1.18}, "cells": [{"contact_face": "(112)", "contact_strains_percent": [0.5, -6.3], "area_angstrom2": 46.3, "formula": "Al53Hf24N54Si12", "electron_barrier_eV": 2.28, "hole_barrier_eV": 3.33, "interface_energy_J_per_m2": 1.81, "rough_electron_barriers_at_the_semiconductors_upper_and_lower_faces_from_the_field_in_its_middle_eV": [2.08, 2.47], "k_mesh": [6, 4, 1], "largest_force_eV_per_angstrom": 0.056, "relaxation_settled": true, "thickest_mixed_layer_angstrom": 0.0, "contact_atoms": 36, "contact_atoms_over_3.6_angstrom_from_the_semiconductors": 24, "structure_from_the_learned_potential": {"lattice_angstrom": [[0.0, 4.974, 0.0], [-9.318, 0.0, 0.0], [-1.564, 1.495, 38.169]], "species": ["Hf", "Hf", "Hf", "Si", "Si", "Hf", "Hf", "Si", "Si", "Hf", "Hf", "N", "Al", "N", "N", "Al", "Al", "Al", "Al", "N", "N", "N", "Al", "N", "N", "Al", "Al", "N", "Al", "N", "N", "N", "Al", "Al", "Al", "Al", "N", "Al", "N", "Al", "N", "Al", "N", "Al", "N", "Al", "N", "Al", "N", "Al", "N", "Al", "N", "Al", "N", "Al", "N", "Al", "N", "Al", "N", "Al", "N", "Al", "N", "Al", "N", "Al", "N", "Al", "N", "Al", "N", "Al", "N", "Al", "N", "Al", "N", "Al", "N", "Al", "N", "Al", "N", "Al", "N", "Al", "N", "Al", "N", "Al", "N", "Al", "N", "Al", "Al", "Al", "N", "N", "N", "N", "Al", "Al", "Al", "N", "N", "Al", "Al", "Al", "N", "N", "N", "Al", "Al", "N", "N", "N", "Hf", "Hf", "Hf", "Hf", "Si", "Si", "Hf", "Hf", "Hf", "Si", "Si", "Hf", "Hf", "Hf", "Hf", "Si", "Si", "Hf", "Hf", "Hf", "Hf", "Si", "Si", "Hf", "Hf"], "cartesian_positions_angstrom": [[-7.753, 3.047, -16.24], [-4.53, 4.228, -15.65], [-1.664, 4.229, -15.648], [-0.774, 1.737, -15.498], [-5.413, 1.736, -15.494], [-7.752, 0.484, -14.568], [-3.098, 2.249, -13.626], [-1.052, 0.502, -13.392], [-5.136, 0.497, -13.388], [-9.265, 2.999, -13.244], [-6.247, 2.997, -13.242], [-3.107, 3.045, -11.438], [-3.11, 4.959, -11.334], [-9.302, 3.122, -11.147], [-6.228, 3.122, -11.145], [-0.006, 5.013, -11.117], [-6.211, 5.013, -11.118], [-1.595, 2.499, -10.369], [-4.618, 2.499, -10.367], [-1.6, 0.597, -10.314], [-4.617, 0.597, -10.311], [-7.766, 0.632, -10.286], [-7.766, 2.518, -10.257], [-4.641, 3.078, -8.567], [-1.573, 3.078, -8.568], [-1.575, 4.976, -8.503], [-4.639, 4.976, -8.501], [-7.766, 3.094, -8.494], [-7.766, 4.985, -8.466], [-6.2, 0.6, -7.629], [-0.015, 0.6, -7.629], [-3.107, 0.598, -7.611], [-3.106, 2.493, -7.625], [-6.194, 2.499, -7.622], [-0.02, 2.5, -7.622], [-6.208, 0.013, -5.817], [-6.207, 3.088, -5.84], [-3.106, 0.01, -5.814], [-3.106, 3.086, -5.841], [-0.004, 0.013, -5.818], [-0.005, 3.088, -5.84], [-7.765, 2.501, -4.931], [-7.765, 0.602, -4.931], [-4.659, 2.501, -4.931], [-4.659, 0.602, -4.931], [-1.553, 2.501, -4.931], [-1.553, 0.602, -4.931], [-4.659, 0.014, -3.138], [-4.659, 3.089, -3.138], [-1.553, 0.014, -3.138], [-1.553, 3.089, -3.138], [-7.765, 0.014, -3.138], [-7.765, 3.089, -3.138], [-6.212, 2.501, -2.242], [-6.212, 0.602, -2.242], [-3.106, 2.501, -2.242], [-3.106, 0.602, -2.242], [0.0, 2.501, -2.242], [0.0, 0.602, -2.242], [-3.106, 0.014, -0.448], [-3.106, 3.089, -0.448], [0.0, 0.014, -0.448], [0.0, 3.089, -0.448], [-6.212, 0.014, -0.448], [-6.212, 3.089, -0.448], [-4.659, 2.501, 0.448], [-4.659, 0.602, 0.448], [-1.553, 2.501, 0.448], [-1.553, 0.602, 0.448], [-7.765, 2.501, 0.448], [-7.765, 0.602, 0.448], [-1.553, 0.014, 2.242], [-1.553, 3.089, 2.242], [-7.765, 0.014, 2.242], [-7.765, 3.089, 2.242], [-4.659, 0.014, 2.242], [-4.659, 3.089, 2.242], [-3.106, 2.501, 3.138], [-3.106, 0.602, 3.138], [0.0, 2.501, 3.138], [0.0, 0.602, 3.138], [-6.212, 2.501, 3.138], [-6.212, 0.602, 3.138], [0.0, 0.014, 4.931], [0.0, 3.089, 4.931], [-6.212, 0.014, 4.931], [-6.212, 3.089, 4.931], [-3.106, 0.014, 4.931], [-3.106, 3.089, 4.931], [-1.554, 2.501, 5.813], [-1.558, 0.603, 5.838], [-7.763, 2.501, 5.813], [-7.76, 0.604, 5.839], [-4.659, 2.5, 5.819], [-4.659, 0.6, 5.852], [-7.744, 4.98, 7.6], [-1.572, 4.98, 7.6], [-4.658, 4.977, 7.625], [-4.658, 3.082, 7.636], [-1.558, 3.085, 7.635], [-7.757, 3.085, 7.635], [-9.317, 0.609, 8.476], [-9.316, 2.5, 8.485], [-3.112, 2.488, 8.516], [-6.202, 2.488, 8.517], [-3.112, 0.591, 8.561], [-6.204, 0.591, 8.562], [0.003, 4.978, 10.194], [-3.074, 4.977, 10.328], [-6.239, 4.977, 10.33], [-3.059, 3.074, 10.323], [-6.254, 3.074, 10.324], [-9.316, 3.076, 10.356], [-1.536, 2.399, 11.228], [-7.777, 2.399, 11.228], [-7.801, 0.524, 11.244], [-1.514, 0.524, 11.245], [-4.658, 0.494, 11.449], [-4.655, 2.805, 11.676], [-9.316, 4.505, 12.858], [-3.124, 0.558, 13.353], [-6.193, 0.559, 13.355], [-7.03, 3.077, 13.526], [-2.287, 3.078, 13.526], [-9.316, 1.843, 14.415], [-4.656, 3.138, 14.876], [-7.877, 4.366, 15.772], [-6.933, 1.866, 15.747], [-2.383, 1.864, 15.747], [-1.441, 4.365, 15.772], [-4.658, 0.551, 16.481], [-9.317, 1.969, 17.332], [-3.237, 3.152, 18.035], [-2.316, 0.667, 18.058], [-7.0, 0.666, 18.058], [-6.083, 3.151, 18.036], [-9.318, 4.346, 18.839], [-4.659, 0.769, 19.582], [-7.889, 1.957, 20.36], [-6.977, 4.433, 20.319], [-2.34, 4.432, 20.32], [-1.432, 1.956, 20.359], [-4.659, 3.17, 21.152]]}, "structure_relaxed_in_r2scan": {"lattice_angstrom": [[0.0, 4.974, 0.0], [-9.318, 0.0, 0.0], [-1.557, 1.475, 38.178]], "species": ["Hf", "Hf", "Hf", "Si", "Si", "Hf", "Hf", "Si", "Si", "Hf", "Hf", "N", "Al", "N", "N", "Al", "Al", "Al", "Al", "N", "N", "N", "Al", "N", "N", "Al", "Al", "N", "Al", "N", "N", "N", "Al", "Al", "Al", "Al", "N", "Al", "N", "Al", "N", "Al", "N", "Al", "N", "Al", "N", "Al", "N", "Al", "N", "Al", "N", "Al", "N", "Al", "N", "Al", "N", "Al", "N", "Al", "N", "Al", "N", "Al", "N", "Al", "N", "Al", "N", "Al", "N", "Al", "N", "Al", "N", "Al", "N", "Al", "N", "Al", "N", "Al", "N", "Al", "N", "Al", "N", "Al", "N", "Al", "N", "Al", "N", "Al", "Al", "Al", "N", "N", "N", "N", "Al", "Al", "Al", "N", "N", "Al", "Al", "Al", "N", "N", "N", "Al", "Al", "N", "N", "N", "Hf", "Hf", "Hf", "Hf", "Si", "Si", "Hf", "Hf", "Hf", "Si", "Si", "Hf", "Hf", "Hf", "Hf", "Si", "Si", "Hf", "Hf", "Hf", "Hf", "Si", "Si", "Hf", "Hf"], "cartesian_positions_angstrom": [[-7.761, 3.05, -16.27], [-4.55, 4.21, -15.663], [-1.654, 4.21, -15.663], [-0.808, 1.73, -15.509], [-5.396, 1.73, -15.508], [-7.761, 0.49, -14.668], [-3.103, 2.298, -13.562], [-1.041, 0.484, -13.407], [-5.164, 0.484, -13.406], [-9.258, 2.999, -13.245], [-6.266, 2.999, -13.245], [-3.106, 3.092, -11.406], [-3.106, 5.003, -11.333], [-9.303, 3.125, -11.136], [-6.226, 3.125, -11.137], [-0.011, 5.018, -11.138], [-6.201, 5.018, -11.138], [-1.591, 2.51, -10.379], [-4.62, 2.51, -10.378], [-1.594, 0.614, -10.296], [-4.618, 0.614, -10.296], [-7.765, 0.635, -10.286], [-7.765, 2.519, -10.278], [-4.64, 3.089, -8.551], [-1.572, 3.089, -8.551], [-1.572, 4.987, -8.515], [-4.64, 4.987, -8.515], [-7.764, 3.097, -8.489], [-7.765, 4.99, -8.492], [-6.202, 0.604, -7.622], [-0.01, 0.604, -7.622], [-3.106, 0.604, -7.603], [-3.106, 2.499, -7.63], [-6.194, 2.505, -7.632], [-0.017, 2.505, -7.632], [-6.209, 0.015, -5.829], [-6.208, 3.089, -5.831], [-3.106, 0.012, -5.823], [-3.106, 3.088, -5.83], [-0.003, 0.015, -5.829], [-0.004, 3.089, -5.831], [-7.765, 2.501, -4.931], [-7.765, 0.602, -4.931], [-4.659, 2.501, -4.931], [-4.659, 0.602, -4.931], [-1.553, 2.501, -4.931], [-1.553, 0.602, -4.931], [-4.659, 0.014, -3.138], [-4.659, 3.089, -3.138], [-1.553, 0.014, -3.138], [-1.553, 3.089, -3.138], [-7.765, 0.014, -3.138], [-7.765, 3.089, -3.138], [-6.212, 2.501, -2.242], [-6.212, 0.602, -2.242], [-3.106, 2.501, -2.242], [-3.106, 0.602, -2.242], [0.0, 2.501, -2.242], [0.0, 0.602, -2.242], [-3.106, 0.014, -0.448], [-3.106, 3.089, -0.448], [0.0, 0.014, -0.448], [0.0, 3.089, -0.448], [-6.212, 0.014, -0.448], [-6.212, 3.089, -0.448], [-4.659, 2.501, 0.448], [-4.659, 0.602, 0.448], [-1.553, 2.501, 0.448], [-1.553, 0.602, 0.448], [-7.765, 2.501, 0.448], [-7.765, 0.602, 0.448], [-1.553, 0.014, 2.242], [-1.553, 3.089, 2.242], [-7.765, 0.014, 2.242], [-7.765, 3.089, 2.242], [-4.659, 0.014, 2.242], [-4.659, 3.089, 2.242], [-3.106, 2.501, 3.138], [-3.106, 0.602, 3.138], [0.0, 2.501, 3.138], [0.0, 0.602, 3.138], [-6.212, 2.501, 3.138], [-6.212, 0.602, 3.138], [0.0, 0.014, 4.931], [0.0, 3.089, 4.931], [-6.212, 0.014, 4.931], [-6.212, 3.089, 4.931], [-3.106, 0.014, 4.931], [-3.106, 3.089, 4.931], [-1.555, 2.503, 5.828], [-1.559, 0.605, 5.825], [-7.763, 2.503, 5.828], [-7.759, 0.605, 5.825], [-4.659, 2.502, 5.833], [-4.659, 0.601, 5.84], [-7.742, 4.988, 7.611], [-1.576, 4.988, 7.611], [-4.659, 4.983, 7.64], [-4.659, 3.088, 7.626], [-1.56, 3.092, 7.624], [-7.757, 3.092, 7.624], [-9.318, 0.622, 8.452], [-9.318, 2.516, 8.508], [-3.117, 2.498, 8.539], [-6.2, 2.498, 8.539], [-3.114, 0.598, 8.552], [-6.204, 0.598, 8.553], [0.0, 4.996, 10.185], [-3.073, 4.978, 10.353], [-6.245, 4.978, 10.353], [-3.067, 3.083, 10.304], [-6.251, 3.083, 10.304], [-9.318, 3.1, 10.335], [-1.546, 2.417, 11.245], [-7.772, 2.417, 11.245], [-7.82, 0.545, 11.221], [-1.498, 0.545, 11.221], [-4.659, 0.442, 11.454], [-4.658, 2.891, 11.738], [-9.318, 4.516, 12.831], [-3.173, 0.58, 13.395], [-6.145, 0.58, 13.396], [-7.005, 3.102, 13.515], [-2.313, 3.102, 13.514], [-9.318, 1.882, 14.395], [-4.659, 3.166, 14.938], [-7.873, 4.393, 15.742], [-6.949, 1.89, 15.752], [-2.369, 1.89, 15.752], [-1.445, 4.393, 15.741], [-4.659, 0.583, 16.481], [-9.318, 1.975, 17.307], [-3.23, 3.162, 18.034], [-2.315, 0.678, 18.048], [-7.003, 0.678, 18.048], [-6.088, 3.162, 18.034], [-9.318, 4.348, 18.84], [-4.659, 0.765, 19.581], [-7.88, 1.948, 20.348], [-6.975, 4.43, 20.305], [-2.343, 4.43, 20.306], [-1.438, 1.948, 20.348], [-4.659, 3.159, 21.107]]}}, {"contact_face": "(110)", "contact_strains_percent": [0.5, -3.8], "area_angstrom2": 46.3, "formula": "Al54Hf29N54Si13", "electron_barrier_eV": 2.59, "hole_barrier_eV": 3.02, "interface_energy_J_per_m2": 2.39, "rough_electron_barriers_at_the_semiconductors_upper_and_lower_faces_from_the_field_in_its_middle_eV": [2.48, 2.69], "k_mesh": [6, 4, 1], "largest_force_eV_per_angstrom": 0.102, "relaxation_settled": true, "thickest_mixed_layer_angstrom": 0.0, "contact_atoms": 42, "contact_atoms_over_3.6_angstrom_from_the_semiconductors": 32, "structure_from_the_learned_potential": {"lattice_angstrom": [[0.0, 4.974, 0.0], [-9.318, 0.0, 0.0], [3.109, -2.392, 41.377]], "species": ["Hf", "Hf", "Si", "Si", "Si", "Si", "Hf", "Hf", "Hf", "Hf", "Hf", "Hf", "Hf", "N", "N", "Al", "Al", "Al", "N", "N", "Al", "N", "N", "Al", "Al", "N", "Al", "Al", "Al", "N", "N", "N", "N", "N", "Al", "Al", "Al", "Al", "N", "Al", "N", "Al", "N", "Al", "N", "Al", "N", "Al", "N", "Al", "N", "Al", "N", "Al", "N", "Al", "N", "Al", "N", "Al", "N", "Al", "N", "Al", "N", "Al", "N", "Al", "N", "Al", "N", "Al", "N", "Al", "N", "Al", "N", "Al", "N", "Al", "N", "Al", "N", "Al", "N", "Al", "N", "Al", "N", "Al", "N", "Al", "N", "Al", "N", "Al", "N", "Al", "Al", "Al", "N", "N", "N", "N", "N", "Al", "Al", "Al", "N", "Al", "Al", "N", "N", "Al", "N", "N", "Al", "N", "N", "Al", "Al", "Si", "Hf", "Hf", "Hf", "Hf", "Hf", "Hf", "Si", "Si", "Si", "Si", "Hf", "Hf", "Hf", "Hf", "Hf", "Hf", "Hf", "Hf", "Si", "Si", "Si", "Si", "Hf", "Hf", "Hf", "Hf", "Hf", "Hf"], "cartesian_positions_angstrom": [[-0.008, 0.376, -17.031], [-4.668, 2.863, -16.973], [-6.913, 4.108, -16.116], [-2.422, 4.107, -16.114], [-6.912, 1.618, -16.114], [-2.423, 1.618, -16.111], [-0.009, 2.86, -15.493], [-4.669, 0.371, -14.923], [-1.41, 0.375, -13.959], [-7.922, 0.376, -13.959], [-6.271, 2.885, -13.481], [-3.06, 2.886, -13.478], [-0.006, 2.847, -12.83], [-6.208, 3.076, -11.32], [-3.112, 3.076, -11.318], [-6.225, 4.99, -11.306], [-3.095, 4.989, -11.3], [-0.002, 0.099, -11.131], [-0.001, 3.168, -10.881], [-4.661, 0.588, -10.413], [-4.66, 2.485, -10.398], [-7.717, 0.624, -10.306], [-1.602, 0.625, -10.303], [-7.69, 2.508, -10.244], [-1.629, 2.508, -10.242], [-4.66, 3.07, -8.595], [-4.66, 4.975, -8.556], [-7.747, 4.98, -8.488], [-1.572, 4.98, -8.486], [-7.729, 3.088, -8.482], [-1.591, 3.088, -8.481], [-9.318, 0.601, -7.635], [-6.189, 0.597, -7.632], [-3.131, 0.597, -7.632], [-9.318, 2.502, -7.615], [-6.184, 2.492, -7.609], [-3.135, 2.492, -7.609], [-6.206, 0.012, -5.82], [-6.203, 3.088, -5.834], [-3.112, 0.012, -5.82], [-3.115, 3.088, -5.833], [0.0, 0.015, -5.819], [0.0, 3.09, -5.834], [-7.765, 2.501, -4.931], [-7.765, 0.602, -4.931], [-4.659, 2.501, -4.931], [-4.659, 0.602, -4.931], [-1.553, 2.501, -4.931], [-1.553, 0.602, -4.931], [-4.659, 0.014, -3.138], [-4.659, 3.089, -3.138], [-1.553, 0.014, -3.138], [-1.553, 3.089, -3.138], [-7.765, 0.014, -3.138], [-7.765, 3.089, -3.138], [-6.212, 2.501, -2.242], [-6.212, 0.602, -2.242], [-3.106, 2.501, -2.242], [-3.106, 0.602, -2.242], [0.0, 2.501, -2.242], [0.0, 0.602, -2.242], [-3.106, 0.014, -0.448], [-3.106, 3.089, -0.448], [0.0, 0.014, -0.448], [0.0, 3.089, -0.448], [-6.212, 0.014, -0.448], [-6.212, 3.089, -0.448], [-4.659, 2.501, 0.448], [-4.659, 0.602, 0.448], [-1.553, 2.501, 0.448], [-1.553, 0.602, 0.448], [-7.765, 2.501, 0.448], [-7.765, 0.602, 0.448], [-1.553, 0.014, 2.242], [-1.553, 3.089, 2.242], [-7.765, 0.014, 2.242], [-7.765, 3.089, 2.242], [-4.659, 0.014, 2.242], [-4.659, 3.089, 2.242], [-3.106, 2.501, 3.138], [-3.106, 0.602, 3.138], [0.0, 2.501, 3.138], [0.0, 0.602, 3.138], [-6.212, 2.501, 3.138], [-6.212, 0.602, 3.138], [0.0, 0.014, 4.931], [0.0, 3.089, 4.931], [-6.212, 0.014, 4.931], [-6.212, 3.089, 4.931], [-3.106, 0.014, 4.931], [-3.106, 3.089, 4.931], [-1.552, 2.501, 5.82], [-1.553, 0.602, 5.837], [-7.762, 2.501, 5.818], [-7.762, 0.603, 5.834], [-4.661, 2.5, 5.817], [-4.663, 0.603, 5.834], [-4.672, 4.983, 7.61], [-7.751, 4.983, 7.611], [-1.552, 4.985, 7.617], [-4.668, 3.087, 7.626], [-7.754, 3.087, 7.628], [-1.551, 3.085, 7.639], [-3.123, 0.598, 8.507], [-9.3, 0.597, 8.51], [-3.118, 2.491, 8.494], [-9.303, 2.491, 8.498], [-6.211, 2.494, 8.521], [-6.212, 0.594, 8.554], [-3.16, 4.984, 10.273], [-9.261, 4.984, 10.278], [-3.14, 3.1, 10.316], [-9.28, 3.099, 10.323], [-6.211, 4.986, 10.344], [-6.21, 3.095, 10.352], [-1.553, 0.629, 11.01], [-1.554, 2.541, 11.16], [-4.67, 0.609, 11.248], [-7.751, 0.607, 11.253], [-4.674, 2.518, 11.259], [-7.743, 2.517, 11.263], [-1.56, 0.317, 12.732], [-4.61, 0.461, 13.372], [-7.815, 0.46, 13.379], [-0.185, 2.964, 13.755], [-2.928, 2.962, 13.76], [-6.214, 2.932, 14.669], [-1.554, 0.482, 15.236], [-3.948, 1.704, 15.881], [-8.48, 1.705, 15.881], [-8.482, 4.194, 15.883], [-3.946, 4.195, 15.884], [-6.215, 0.464, 16.714], [-1.556, 2.956, 16.8], [-4.772, 2.953, 18.231], [-0.089, 0.467, 18.224], [-3.025, 0.467, 18.224], [-7.661, 2.952, 18.232], [-1.557, 2.955, 19.699], [-6.216, 0.468, 19.674], [-3.888, 4.201, 20.57], [-8.542, 1.708, 20.571], [-3.888, 1.708, 20.571], [-8.543, 4.201, 20.571], [-6.216, 2.956, 21.445], [-1.558, 0.469, 21.461], [-4.747, 0.469, 22.927], [-0.117, 2.958, 22.907], [-3.0, 2.956, 22.907], [-7.688, 0.469, 22.928]]}, "structure_relaxed_in_r2scan": {"lattice_angstrom": [[0.0, 4.974, 0.0], [-9.318, 0.0, 0.0], [3.107, -2.409, 41.42]], "species": ["Hf", "Hf", "Si", "Si", "Si", "Si", "Hf", "Hf", "Hf", "Hf", "Hf", "Hf", "Hf", "N", "N", "Al", "Al", "Al", "N", "N", "Al", "N", "N", "Al", "Al", "N", "Al", "Al", "Al", "N", "N", "N", "N", "N", "Al", "Al", "Al", "Al", "N", "Al", "N", "Al", "N", "Al", "N", "Al", "N", "Al", "N", "Al", "N", "Al", "N", "Al", "N", "Al", "N", "Al", "N", "Al", "N", "Al", "N", "Al", "N", "Al", "N", "Al", "N", "Al", "N", "Al", "N", "Al", "N", "Al", "N", "Al", "N", "Al", "N", "Al", "N", "Al", "N", "Al", "N", "Al", "N", "Al", "N", "Al", "N", "Al", "N", "Al", "N", "Al", "Al", "Al", "N", "N", "N", "N", "N", "Al", "Al", "Al", "N", "Al", "Al", "N", "N", "Al", "N", "N", "Al", "N", "N", "Al", "Al", "Si", "Hf", "Hf", "Hf", "Hf", "Hf", "Hf", "Si", "Si", "Si", "Si", "Hf", "Hf", "Hf", "Hf", "Hf", "Hf", "Hf", "Hf", "Si", "Si", "Si", "Si", "Hf", "Hf", "Hf", "Hf", "Hf", "Hf"], "cartesian_positions_angstrom": [[-0.003, 0.38, -17.072], [-4.662, 2.87, -16.985], [-6.923, 4.114, -16.132], [-2.4, 4.114, -16.132], [-6.921, 1.625, -16.132], [-2.402, 1.625, -16.132], [-0.003, 2.871, -15.502], [-4.661, 0.379, -15.016], [-1.386, 0.385, -13.981], [-7.936, 0.385, -13.981], [-6.254, 2.89, -13.455], [-3.068, 2.89, -13.455], [-0.002, 2.88, -12.848], [-6.209, 3.092, -11.312], [-3.111, 3.092, -11.312], [-6.245, 5.02, -11.335], [-3.074, 5.02, -11.335], [-0.001, 0.12, -11.143], [-0.001, 3.173, -10.885], [-4.66, 0.6, -10.416], [-4.66, 2.496, -10.414], [-7.718, 0.636, -10.268], [-1.602, 0.636, -10.268], [-7.691, 2.515, -10.257], [-1.629, 2.515, -10.257], [-4.659, 3.081, -8.587], [-4.66, 4.988, -8.588], [-7.746, 4.99, -8.497], [-1.572, 4.99, -8.497], [-7.731, 3.099, -8.473], [-1.588, 3.099, -8.473], [-9.318, 0.606, -7.622], [-6.184, 0.603, -7.626], [-3.134, 0.603, -7.626], [-9.318, 2.509, -7.625], [-6.183, 2.5, -7.621], [-3.135, 2.5, -7.62], [-6.204, 0.014, -5.834], [-6.204, 3.089, -5.825], [-3.114, 0.014, -5.834], [-3.114, 3.089, -5.825], [-0.0, 0.015, -5.829], [-0.0, 3.091, -5.824], [-7.765, 2.501, -4.931], [-7.765, 0.602, -4.931], [-4.659, 2.501, -4.931], [-4.659, 0.602, -4.931], [-1.553, 2.501, -4.931], [-1.553, 0.602, -4.931], [-4.659, 0.014, -3.138], [-4.659, 3.089, -3.138], [-1.553, 0.014, -3.138], [-1.553, 3.089, -3.138], [-7.765, 0.014, -3.138], [-7.765, 3.089, -3.138], [-6.212, 2.501, -2.242], [-6.212, 0.602, -2.242], [-3.106, 2.501, -2.242], [-3.106, 0.602, -2.242], [0.0, 2.501, -2.242], [0.0, 0.602, -2.242], [-3.106, 0.014, -0.448], [-3.106, 3.089, -0.448], [0.0, 0.014, -0.448], [0.0, 3.089, -0.448], [-6.212, 0.014, -0.448], [-6.212, 3.089, -0.448], [-4.659, 2.501, 0.448], [-4.659, 0.602, 0.448], [-1.553, 2.501, 0.448], [-1.553, 0.602, 0.448], [-7.765, 2.501, 0.448], [-7.765, 0.602, 0.448], [-1.553, 0.014, 2.242], [-1.553, 3.089, 2.242], [-7.765, 0.014, 2.242], [-7.765, 3.089, 2.242], [-4.659, 0.014, 2.242], [-4.659, 3.089, 2.242], [-3.106, 2.501, 3.138], [-3.106, 0.602, 3.138], [0.0, 2.501, 3.138], [0.0, 0.602, 3.138], [-6.212, 2.501, 3.138], [-6.212, 0.602, 3.138], [0.0, 0.014, 4.931], [0.0, 3.089, 4.931], [-6.212, 0.014, 4.931], [-6.212, 3.089, 4.931], [-3.106, 0.014, 4.931], [-3.106, 3.089, 4.931], [-1.553, 2.5, 5.83], [-1.553, 0.602, 5.828], [-7.76, 2.5, 5.83], [-7.761, 0.602, 5.826], [-4.664, 2.5, 5.83], [-4.663, 0.602, 5.826], [-4.675, 4.987, 7.62], [-7.749, 4.987, 7.62], [-1.553, 4.989, 7.625], [-4.675, 3.089, 7.621], [-7.749, 3.089, 7.621], [-1.553, 3.087, 7.627], [-3.124, 0.606, 8.494], [-9.3, 0.606, 8.495], [-3.123, 2.498, 8.505], [-9.301, 2.498, 8.505], [-6.212, 2.5, 8.554], [-6.212, 0.599, 8.55], [-3.162, 4.99, 10.282], [-9.263, 4.99, 10.282], [-3.145, 3.109, 10.289], [-9.279, 3.109, 10.289], [-6.212, 4.99, 10.365], [-6.212, 3.1, 10.36], [-1.554, 0.639, 11.0], [-1.554, 2.559, 11.153], [-4.669, 0.616, 11.244], [-7.756, 0.616, 11.244], [-4.665, 2.534, 11.297], [-7.759, 2.534, 11.298], [-1.556, 0.383, 12.748], [-4.625, 0.458, 13.372], [-7.799, 0.458, 13.372], [-0.232, 2.948, 13.764], [-2.876, 2.948, 13.764], [-6.213, 2.935, 14.714], [-1.553, 0.474, 15.254], [-3.939, 1.7, 15.892], [-8.486, 1.7, 15.892], [-8.487, 4.19, 15.893], [-3.938, 4.19, 15.893], [-6.213, 0.458, 16.747], [-1.554, 2.947, 16.824], [-4.765, 2.945, 18.25], [-0.09, 0.46, 18.248], [-3.018, 0.46, 18.248], [-7.661, 2.945, 18.25], [-1.554, 2.948, 19.724], [-6.213, 0.459, 19.681], [-3.884, 4.193, 20.589], [-8.543, 1.7, 20.589], [-3.883, 1.7, 20.589], [-8.542, 4.193, 20.589], [-6.213, 2.948, 21.449], [-1.554, 0.458, 21.476], [-4.75, 0.46, 22.936], [-0.111, 2.946, 22.927], [-2.997, 2.946, 22.927], [-7.677, 0.46, 22.936]]}}], "notes_on_the_results": {"notes": ["in cell 1 one or more of the contact's atoms have at least four N neighbours, as in their nitride, which the mixed layer's thickness can miss; the barrier is that of this reacted interface", "the search could add or remove atoms at the chemical potentials given, as if from a reservoir, and the interface energy includes what that gained; had the two crystals been their only source, with pure elements left over, the same cells would give 2.40 J/m², or less if those elements reacted in turn"]}, "run_times": ["structure search with the learned potential PET-MAD, 4 runs (91 to 152 atoms): 540 to 773 s each on 16 vCPUs (AMD EPYC).", "r²SCAN relaxation in our DFT code, 2 runs (143 to 150 atoms): 196 to 265 s each on 16 vCPUs (AMD EPYC).", "r²SCAN single point in our DFT code (143 atoms): 682 s on 16 vCPUs (AMD EPYC).", "r²SCAN single point in our DFT code (150 atoms): 172 s on 16 vCPUs (AMD EPYC)."]}